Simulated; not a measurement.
{"formula": "SrCaGa2Si2", "space_group": "P6_3/mmc", "property": "optical response and colour of a metal", "method": {"name": "r²SCAN", "program": "dft", "known_error": "In our tests on 21 metals, its reflectance near 633 nm missed the measured one by 4 percentage points in the median, but by 19 to 28 in copper, TiN and AuAl₂, and in an earlier test by 38 in VN."}, "notes": ["The spectrum is that of independent particles, without local fields or spin–orbit coupling. The free electrons' damping isn't calculated, but taken as 0.1 eV. The transitions between bands are smeared by 0.1 eV, and their lifetimes, which would smooth peaks and dips, are left out.", "A reflectance is a flat surface's at normal incidence, and the colour is that of its mirror reflection in daylight. They and ε are means over polarisations. The film is free-standing and has that mean ε, and the sunlight is AM1.5G. The sphere is far smaller than the wavelength, and a value for a range is a mean over photon energy. The dip is the lowest clear local minimum from 390 to 750 nm, and its place is only rough.", "The lowest plasmon is taken as the first energy at which ε₁ rises through zero with an ε₂ under 2, or under 5 if that zero is sharp. The strongest peak of energy loss can lie far higher. Over 8 eV ε₁ often grazes zero, so the plasmon can be many eV wide, and another zero could have counted. Its energy hasn't been tested against measurement."], "values": {"unscreened_plasma_energy_of_free_electrons_eV": 3.95, "least_unscreened_plasma_energy_over_polarisations_eV": 3.32, "polarisation_of_plasmon_and_onset": "across c", "lowest_plasmon_eV": 13.17, "interband_onset_eV": null, "reflectance_percent": {"450 nm": 45, "550 nm": 40, "633 nm": 32, "650 nm": 30}, "permittivity_at_633_nm": {"ε1": 12, "ε2": 5.4}, "dip_in_reflectance": {"wavelength_nm": 700, "reflectance_percent": 28}, "interband_ε2": {"0.5 eV": 12, "0.75 eV": 13, "1 eV": 11, "1.25 eV": 8.6, "1.5 eV": 4.4, "2 eV": 5.9, "3 eV": 12, "5 eV": 7.3}, "colour_CIELAB": {"L*": 69, "a*": -7, "b*": -6, "C*": 9}, "sunlight_absorbed_by_an_opaque_piece_percent": 57, "daylight_through_a_10_nm_film_percent": 33, "width_of_hyperbolic_range_eV": 0.0, "absorption_of_a_small_sphere_in_water_um2_per_um3": {"400 to 700 nm": 11, "700 to 1350 nm": 12}, "mean_interband_ε2_from_800_to_2500_nm": 9.8}, "structure": {"cell": {"a": 4.138, "c": 18.377}, "sites": [["Sr", "2b", 0, 0, 0.25], ["Ca", "2a", 0, 0, 0], ["Ga", "4f", "1/3", "2/3", 0.1272], ["Si", "4f", "1/3", "2/3", 0.6136]], "relaxed_in": "r²SCAN", "starting_structure": "a calculated one from the Open Quantum Materials Database"}, "ground_state": {"method": "r²SCAN", "program": "dft", "energy_above_hull_meV_per_atom": 7, "magnetic_order": "none"}, "notes_on_the_results": {"notes": ["The free electrons' plasma energy is 3.95 eV (4.2 across c and 3.3 along c). The plasmon is given for light polarised across c, where the crystal conducts best. That polarisation's ε₁ first rises through zero at 1.21 eV, but with an ε₂ of 7.2 that is too damped to count as a plasmon. The lowest zero that is sharp, or has little loss, is the plasmon at 13.17 eV.", "Up to 8 eV, the mean ε₂ of the transitions between bands has local peaks of 14 at 0.8 eV, 19 at 2.7 eV and 15 at 3.5 eV. For light polarised across c, the ε₂ of the transitions between bands is already over 1 at 0.3 eV, the lowest energy that is looked at, so no onset is given. A clear window, in which it stays under 1 just above the plasmon, is looked for only where the plasmon lies under 5 eV.", "At 633 nm, by axis, ε is 16 + 6.2i across c and 4.0 + 3.6i along c. Depending on the polarisation, it reflects 38% across c and 19% along c, a contrast of 19 points.", "Between 0.5 and 5 eV, a small sphere of it in water absorbs with its most prominent peak at 1.55 eV, where its cross-section for each volume is 14 μm² per μm³ and ε is −2.4 + 5.2i for the polarisation that absorbs most. By 5 eV that cross-section has risen further, to 65. The sphere's plasmon needs ε₁ near −3.5 and a small ε₂.", "From 3.51 eV to 4.93 eV, ε₁ is negative for one polarisation and positive for another, and that is the widest of several such stretches. But to count as hyperbolic it has to be larger in size than ε₂ in both, and no such range is 0.05 eV wide. Within that stretch it comes nearest at 4.17 eV, where ε is −7.2 + 14i across c and 4.9 + 9.3i along c."]}, "run_times": {"this_property": ["r²SCAN single point with independent-particle optics (12 atoms, 363 k-points, 153 bands, k·p interpolation between the k-points): 1.7 min on 4 vCPUs (AMD EPYC)."]}}